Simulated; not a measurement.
{"formula": "C22H16AgN2O8S8", "space_group": "P-1", "property": "plasma frequency and Fermi velocity", "method": {"name": "r²SCAN+rVV10", "program": "The DFT code and BoltzTraP2 26.3.1", "known_error": "In our tests on 28 metals, its plasma frequencies missed the measured ones by 13% in the median and were mostly too high, most of all in the magnets Fe and FeSn, at 1.7 and 2.6 times the measured."}, "notes": ["BoltzTraP2 interpolated the bands from 11426 irreducible k-points. The sums over the Fermi surface are at 300 K, without spin–orbit coupling. The plasma frequency is Drude's, unscreened. All electrons are taken to have one mean free path λ, which isn't calculated. Correlations that make electrons heavier are left out."], "caution": "Some of these results are doubtful; see the notes after them.", "values": {"plasma_frequency_eV": 0.89, "rms_fermi_velocity_1e5_m_per_s": 2.45, "resistivity_times_mean_free_path_1e-16_ohm_m2": 157, "lowest_plasma_frequency_eV": 0.11, "highest_plasma_frequency_eV": 1.32, "resistivity_times_mean_free_path_along_best_axis_1e-16_ohm_m2": 77.6, "resistivity_times_mean_free_path_along_worst_axis_1e-16_ohm_m2": null}, "structure": {"cell": {"a": 3.944, "b": 10.092, "c": 16.586, "alpha": 96.95, "beta": 91.42, "gamma": 98.38}, "sites": [["Ag", "1a", 0, 0, 0], ["C", "2i", 0.053, 0.8052, 0.9631], ["C", "2i", 0.3646, 0.64, 0.2623], ["C", "2i", 0.3589, 0.1615, 0.3554], ["C", "2i", 0.4047, 0.1191, 0.2169], ["C", "2i", 0.4185, 0.593, 0.124], ["C", "2i", 0.4181, 0.243, 0.7374], ["C", "2i", 0.4297, 0.7204, 0.6446], ["C", "2i", 0.4502, 0.2703, 0.218], ["C", "2i", 0.4792, 0.7441, 0.1248], ["C", "2i", 0.4857, 0.7328, 0.412], ["C", "2i", 0.5001, 0.75, 0.4952], ["O", "2i", 0.2269, 0.0799, 0.2879], ["O", "2i", 0.2358, 0.5577, 0.1953], ["O", "2i", 0.3056, 0.1911, 0.8049], ["O", "2i", 0.3322, 0.665, 0.7119], ["N", "2i", 0.0772, 0.692, 0.9458], ["H", "2i", 0.2045, 0.3077, 0.2222], ["H", "2i", 0.244, 0.0688, 0.1644], ["H", "2i", 0.2375, 0.7849, 0.1275], ["H", "2i", 0.2554, 0.5438, 0.0719], ["H", "2i", 0.3404, 0.4485, 0.8755], ["H", "2i", 0.3488, 0.9183, 0.783], ["H", "2i", 0.385, 0.2288, 0.9285], ["H", "2i", 0.4201, 0.6988, 0.8353], ["S", "2i", 0.2401, 0.5929, 0.356], ["S", "2i", 0.2595, 0.1086, 0.4492], ["S", "2i", 0.2786, 0.6323, 0.5509], ["S", "2i", 0.289, 0.1501, 0.6436]], "relaxed_in": "r²SCAN+rVV10", "starting_structure": "a measured one from the Crystallography Open Database"}, "ground_state": {"method": "r²SCAN+rVV10", "program": "dft", "energy_above_hull_meV_per_atom": 417, "magnetic_order": "none"}, "notes_on_the_results": {"notes": ["The plasma frequency is 1.32 eV at 7° from [110], 0.79 at 21° from a and 0.11 normal to the ab plane, with a root mean square of 0.89. On their own k-mesh, these sums have 0.058 states per eV and atom at the Fermi level.", "The resistivity times λ is 77.6 × 10⁻¹⁶ Ω m² at 9° from [110], 165 at 23° from a and 7000 normal to the ab plane, with a harmonic mean of 157. A product of over 999 isn't given as a value, since it is only rough, and the k-mesh's noise can make it far too low.", "A plasma frequency under 0.2 eV may be mostly the k-mesh's noise.", "The remaining notes are on the crystal's structure and ground state.", "The ground state's Fermi level lies about 0.6 eV above a gap of about 0.6 eV, with 3 electrons between them for every 57 atoms, and about 0.4 eV below a gap of about 1.0 eV, with 1 hole between them for every 57 atoms."]}, "run_times": {"this_property": ["r²SCAN+rVV10 single point with band energies, 20 runs (57 atoms, 72 k-points): from 26 s (bands at 68 k-points) to 6.8 min (bands at 1,345 k-points) on 16 vCPUs, summing to 70 min.", "BoltzTraP2, band interpolation and Boltzmann transport, 4 runs (57 atoms, 2 bands): from 3 s (68 irreducible k-points) to 7 s (1,362 irreducible k-points) on 4 vCPUs (AMD EPYC), summing to 16 s.", "BoltzTraP2, band interpolation and Boltzmann transport, 2 runs (57 atoms, 2 bands): 29 s (4,036 irreducible k-points) and 5.4 min (11,426 irreducible k-points) on 32 vCPUs (AMD EPYC).", "Together these used 22 vCPU-hours."]}}